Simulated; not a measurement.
{"material": "amorphous SiZrO₄ on monolayer WSe₂", "family": "amorphous insulators on monolayer channels", "design": {"channel": "WSe2", "host": "Si", "guest": "Zr", "share": 0.5, "nitrogen": 0}, "what": "one periodic stack of amorphous SiZrO₄ and monolayer WSe₂, with two interfaces", "formula": "W12Zr21H8O88Se24Si21", "method": "A stack is periodic, with one perfect trigonal prismatic sheet of 12 formula units between the two faces of a film of the insulator. The film was melted and quenched alone by the learned potential PET-MAD, with every mass set to 25 u, and four hydrogens on each face, which extra anions balance (two H₂O in an oxide). Restraints kept it within 21 Å, the anions apart, and each hydrogen on an anion near its face. That potential, with D3's dispersion, laid the sheet on the film and set the stack's height. Then r²SCAN+rVV10 relaxed its atoms for up to about eight steps at Γ, and r²SCAN at one other k-point lined up the sheet and the film's middle by the potentials at their atoms. The insulator's edges are medians over 6 cells of the glass alone, which PET-MAD quenched and r²SCAN relaxed. They are from PBE0 with 1/ε∞ of exact exchange, in one snapshot of PET-MAD's zero-point and 300 K vibrations. The sheet is cut from the 2H crystal, as r²SCAN+rVV10 relaxes that. Its edges are the free sheet's in HSE06, each moved as spin–orbit coupling moves r²SCAN's. The code is our DFT code, but for the crystal, the spin–orbit shifts and the glass's ε∞, which are VASP's.", "check_against_measurements": {"summary": "This method failed its check, against 20 barriers for holes by photoemission on MoS₂ and WS₂ of one or more layers. A change of insulator was 1.31 eV off (root mean square), where 0.5 was allowed and predicting no change gives 1.28. The values were 1.0 eV off, and the worst, one each of TiO₂ and ZnO, 2.5 eV. Three changes of channel on silica were 0.95 eV off, against 0.57. Six conduction edges by internal photoemission were from 0.4 eV too low to 1.4 eV too high. These figures are from before hydrogen was tethered to the anions in the melt. The channel's gap, which the barrier for electrons subtracts, is unchecked, as are the density, the permittivity and the bonds.", "properties": {}}, "caveats": ["The barriers rest on the dipoles of the film's faces, which the potential and the assumed amount of hydrogen set, and the standard errors leave that out. The potential feels no long-range field, and nothing keeps a film unpolarised. So a stack's barriers are for the film's middle, between faces whose own can differ by 2 eV. An insulator that is grown on a sheet may meet it quite differently, and its screening of the sheet's gap isn't included.", "A stack has a gap if r²SCAN gives it over 0.3 eV at its one k-point. The others are averaged in, and the mean is unsound if they are the majority.", "By our own rule, a cell is partly crystallised if its cations' strongest Bragg peak is over half a perfect crystal's. Glassy ones have 0.15 to 0.4 of it, and some lie between.", "The hybrid's gaps of these glasses can miss those of real films by about 2 eV either way. Silica's is 9.9 eV against a measured 8.9 (Afanas'ev and Stesmans, 2000).", "The quick quench leaves defects in some films, such as molecules of water, or silicon with under four anions."], "against_photoemission": "This very pair wasn't compared. In the check's SiO₂ on multilayer WSe₂, the insulator's conduction edge over the channel's valence edge is 0.41 eV below one group's measured value. This design may miss by another amount.", "this_stack": {"electron_barrier_ev": 1.351, "hole_barrier_ev": 4.193, "r2scan_gap_at_one_k_point_ev": 2.289}, "mean_of_all_stacks": {"electron_barrier_ev": 1.36, "hole_barrier_ev": 4.186, "percent_with_a_gap": 100.0}, "partly_crystallised": false, "strongest_bragg_peak_of_the_cations": 0.189, "closest_pair_across_without_hydrogen": {"atoms": "Se–O", "angstrom": 3.01}, "hydrogens_on_no_anion": 0, "oxygens_with_two_or_more_hydrogens": 2, "silicons_with_under_four_anions": 0, "quench_ps": 14.1, "structure_from_learned_potential": {"lattice_angstrom": [[11.424, 0.0, 0.0], [-5.712, 9.894, 0.0], [0.0, 0.0, 25.493]], "sites_fractional": [["W", 0.1558, 0.6798, 0.0662], ["Se", 0.8227, 0.3453, 0.0019], ["Se", 0.8222, 0.3463, 0.1326], ["W", 0.3225, 0.0116, 0.067], ["Se", 0.9884, 0.6782, 0.0008], ["Se", 0.9894, 0.679, 0.1317], ["W", 0.1553, 0.1783, 0.0671], ["Se", 0.823, 0.8457, 0.0012], ["Se", 0.8227, 0.8449, 0.1317], ["W", 0.3226, 0.5127, 0.0665], ["Se", 0.9888, 0.1807, 0.0031], ["Se", 0.9882, 0.1781, 0.132], ["W", 0.4889, 0.8453, 0.0664], ["Se", 0.1553, 0.5117, 0.0015], ["Se", 0.1569, 0.5145, 0.1315], ["W", 0.4893, 0.3446, 0.067], ["Se", 0.1567, 0.0126, 0.0018], ["Se", 0.1549, 0.0115, 0.1325], ["W", 0.6562, 0.6783, 0.0663], ["Se", 0.3221, 0.3448, 0.0018], ["Se", 0.3221, 0.3458, 0.1317], ["W", 0.8224, 0.0118, 0.0669], ["Se", 0.4894, 0.6784, 0.0012], ["Se", 0.4897, 0.679, 0.1315], ["W", 0.6556, 0.1788, 0.0673], ["Se", 0.323, 0.846, 0.001], ["Se", 0.3225, 0.8449, 0.1319], ["W", 0.8224, 0.5123, 0.0667], ["Se", 0.4896, 0.1782, 0.002], ["Se", 0.4887, 0.1782, 0.1324], ["W", 0.9894, 0.8451, 0.0664], ["Se", 0.6547, 0.5101, 0.0017], ["Se", 0.6559, 0.5123, 0.1319], ["W", 0.9889, 0.3465, 0.0676], ["Se", 0.6564, 0.0128, 0.0016], ["Se", 0.6559, 0.0115, 0.1317], ["O", 0.446, 0.6452, 0.86], ["O", 0.1991, 0.7026, 0.6699], ["O", 0.359, 0.3123, 0.4455], ["Zr", 0.1776, 0.5274, 0.4683], ["O", 0.9727, 0.4031, 0.7649], ["Zr", 0.4385, 0.6538, 0.5717], ["O", 0.984, 0.7684, 0.8509], ["O", 0.1196, 0.3465, 0.2366], ["Zr", 0.3165, 0.3195, 0.54], ["Zr", 0.5785, 0.4239, 0.4464], ["Zr", 0.5724, 0.407, 0.7546], ["O", 0.2874, 0.7401, 0.4674], ["O", 0.8389, 0.2884, 0.4915], ["O", 0.5204, 0.1156, 0.6196], ["Si", 0.2732, 0.1967, 0.4032], ["Si", 0.8473, 0.6193, 0.8455], ["O", 0.0505, 0.1144, 0.9028], ["O", 0.8872, 0.0855, 0.4797], ["Si", 0.2416, 0.5941, 0.6843], ["O", 0.2525, 0.9501, 0.6269], ["O", 0.7607, 0.4613, 0.4736], ["O", 0.1469, 0.0801, 0.6956], ["O", 0.7495, 0.1513, 0.4117], ["Zr", 0.3537, 0.7604, 0.39], ["Zr", 0.707, 0.1072, 0.3224], ["Zr", 0.8207, 0.7582, 0.6041], ["O", 0.0426, 0.5362, 0.2941], ["O", 0.4305, 0.2703, 0.8891], ["Zr", 0.877, 0.6251, 0.7121], ["O", 0.7427, 0.5681, 0.5636], ["O", 0.7501, 0.1632, 0.6978], ["O", 0.373, 0.6174, 0.6491], ["O", 0.6041, 0.6035, 0.4645], ["Si", 0.6681, 0.7619, 0.4824], ["Zr", 0.2975, 0.5167, 0.8142], ["O", 0.1116, 0.0564, 0.8133], ["O", 0.1079, 0.4504, 0.6633], ["O", 0.9973, 0.5274, 0.3998], ["Zr", 0.9795, 0.3425, 0.2817], ["O", 0.5628, 0.9619, 0.2588], ["O", 0.5062, 0.0371, 0.7319], ["O", 0.8165, 0.3543, 0.5915], ["Si", 0.9157, 0.3873, 0.5424], ["Si", 0.4364, 0.1105, 0.7616], ["O", 0.0143, 0.7813, 0.5528], ["O", 0.5247, 0.7835, 0.3582], ["Si", 0.8255, 0.0004, 0.7936], ["O", 0.5184, 0.3505, 0.5244], ["O", 0.9391, 0.6757, 0.3343], ["O", 0.0777, 0.3283, 0.4531], ["O", 0.6275, 0.7411, 0.6084], ["O", 0.8076, 0.3147, 0.3352], ["O", 0.9588, 0.6825, 0.6425], ["O", 0.1529, 0.5579, 0.835], ["O", 0.5163, 0.0772, 0.3381], ["O", 0.5435, 0.7752, 0.5094], ["Si", 0.0849, 0.1645, 0.3461], ["Si", 0.0798, 0.3315, 0.6196], ["O", 0.6402, 0.0407, 0.508], ["O", 0.4823, 0.4566, 0.8173], ["O", 0.7611, 0.5928, 0.7884], ["O", 0.7689, 0.9716, 0.337], ["O", 0.0995, 0.1275, 0.4143], ["O", 0.2003, 0.3236, 0.8428], ["O", 0.8985, 0.5086, 0.8462], ["O", 0.2746, 0.5653, 0.4031], ["Si", 0.0865, 0.168, 0.8422], ["O", 0.3314, 0.7621, 0.569], ["O", 0.8917, 0.726, 0.4286], ["O", 0.7938, 0.7917, 0.5211], ["O", 0.7376, 0.4193, 0.7117], ["O", 0.321, 0.0877, 0.3979], ["Si", 0.0186, 0.531, 0.8041], ["Si", 0.8195, 0.6593, 0.3727], ["O", 0.1994, 0.7477, 0.3512], ["Zr", 0.5627, 0.6867, 0.689], ["O", 0.2939, 0.5924, 0.7426], ["O", 0.6962, 0.0164, 0.7819], ["O", 0.8111, 0.1808, 0.2563], ["O", 0.3687, 0.023, 0.5358], ["Zr", 0.8034, 0.3624, 0.4096], ["O", 0.7913, 0.8777, 0.8316], ["Zr", 0.1043, 0.884, 0.7943], ["O", 0.3357, 0.198, 0.5997], ["Si", 0.7702, 0.1258, 0.473], ["O", 0.0359, 0.66, 0.7671], ["O", 0.9274, 0.9307, 0.6403], ["O", 0.0195, 0.0286, 0.3125], ["O", 0.7124, 0.4959, 0.3805], ["O", 0.2204, 0.3309, 0.6122], ["O", 0.4601, 0.4526, 0.7061], ["O", 0.7338, 0.6135, 0.8846], ["O", 0.005, 0.5413, 0.5192], ["O", 0.3014, 0.4977, 0.5204], ["O", 0.3041, 0.9893, 0.7888], ["O", 0.4761, 0.4916, 0.5827], ["Si", 0.3738, 0.0769, 0.5957], ["O", 0.7358, 0.6676, 0.6794], ["Zr", 0.4385, 0.907, 0.5083], ["Si", 0.6352, 0.0177, 0.7236], ["O", 0.5947, 0.376, 0.6284], ["O", 0.5356, 0.238, 0.7993], ["Zr", 0.627, 0.678, 0.8376], ["O", 0.7102, 0.8562, 0.4309], ["O", 0.9786, 0.8438, 0.7316], ["O", 0.9706, 0.2018, 0.6502], ["O", 0.2507, 0.2419, 0.3448], ["O", 0.8987, 0.0197, 0.734], ["O", 0.4482, 0.9635, 0.4281], ["O", 0.5885, 0.6887, 0.7647], ["Zr", 0.2923, 0.269, 0.6801], ["O", 0.4197, 0.2094, 0.7174], ["O", 0.5984, 0.8802, 0.6938], ["Zr", 0.1512, 0.7665, 0.6041], ["Si", 0.682, 0.8305, 0.368], ["Si", 0.046, 0.6227, 0.3445], ["O", 0.0328, 0.3547, 0.5626], ["O", 0.1386, 0.174, 0.5139], ["Zr", 0.6843, 0.2711, 0.649], ["Zr", 0.9809, 0.2554, 0.7269], ["O", 0.7345, 0.7275, 0.35], ["O", 0.0153, 0.2536, 0.3431], ["Si", 0.5915, 0.4476, 0.5762], ["Si", 0.9901, 0.9726, 0.6975], ["Si", 0.4689, 0.0955, 0.3954], ["O", 0.5748, 0.245, 0.419], ["Zr", 0.8844, 0.6564, 0.4999], ["O", 0.9469, 0.153, 0.8136], ["O", 0.1725, 0.3068, 0.7303], ["Si", 0.0458, 0.1805, 0.4686], ["H", 0.1884, 0.3325, 0.2217], ["H", 0.9204, 0.9852, 0.3128], ["H", 0.6004, 0.9925, 0.2239], ["H", 0.4769, 0.9586, 0.2605], ["H", 0.9937, 0.0178, 0.9054], ["H", 0.4655, 0.2346, 0.8619], ["H", 0.3345, 0.2095, 0.8906], ["H", 0.4578, 0.3931, 0.8477]]}, "structure_after_r2scan": {"lattice_angstrom": [[11.424, 0.0, 0.0], [-5.712, 9.894, 0.0], [0.0, 0.0, 25.493]], "sites_fractional": [["W", 0.1419, 0.6795, 0.0707], ["Se", 0.809, 0.3461, 0.0056], ["Se", 0.8092, 0.3471, 0.137], ["W", 0.3094, 0.0124, 0.0712], ["Se", 0.975, 0.6787, 0.005], ["Se", 0.9755, 0.6794, 0.1364], ["W", 0.1412, 0.179, 0.071], ["Se", 0.8091, 0.8457, 0.0049], ["Se", 0.8089, 0.8451, 0.1363], ["W", 0.3088, 0.5128, 0.0709], ["Se", 0.9747, 0.1803, 0.006], ["Se", 0.9747, 0.178, 0.1367], ["W", 0.4746, 0.8448, 0.0706], ["Se", 0.1416, 0.5121, 0.0054], ["Se", 0.1424, 0.5139, 0.1364], ["W", 0.4757, 0.3455, 0.0711], ["Se", 0.1429, 0.0126, 0.0058], ["Se", 0.1417, 0.0121, 0.1365], ["W", 0.642, 0.6788, 0.0706], ["Se", 0.3085, 0.3455, 0.0056], ["Se", 0.3088, 0.3457, 0.1361], ["W", 0.8096, 0.0122, 0.0708], ["Se", 0.4752, 0.6786, 0.005], ["Se", 0.4757, 0.6791, 0.1363], ["W", 0.6426, 0.1802, 0.0713], ["Se", 0.3086, 0.846, 0.0051], ["Se", 0.3088, 0.8454, 0.1365], ["W", 0.8088, 0.5128, 0.0709], ["Se", 0.4762, 0.179, 0.0059], ["Se", 0.4756, 0.179, 0.1369], ["W", 0.9754, 0.8453, 0.0708], ["Se", 0.6413, 0.5112, 0.0053], ["Se", 0.6422, 0.5129, 0.1365], ["W", 0.9752, 0.346, 0.0715], ["Se", 0.6424, 0.013, 0.0056], ["Se", 0.6425, 0.0119, 0.1353], ["O", 0.455, 0.6514, 0.8604], ["O", 0.1959, 0.6981, 0.6682], ["O", 0.3607, 0.3098, 0.4441], ["Zr", 0.1759, 0.5233, 0.4652], ["O", 0.9797, 0.4074, 0.7623], ["Zr", 0.4378, 0.6509, 0.57], ["O", 0.9904, 0.7708, 0.8493], ["O", 0.1308, 0.3393, 0.2425], ["Zr", 0.3185, 0.3191, 0.5378], ["Zr", 0.5806, 0.4205, 0.4452], ["Zr", 0.5783, 0.4087, 0.7552], ["O", 0.2936, 0.7345, 0.4656], ["O", 0.839, 0.2832, 0.4905], ["O", 0.526, 0.1176, 0.6185], ["Si", 0.2741, 0.1951, 0.4015], ["Si", 0.8538, 0.6216, 0.8442], ["O", 0.0713, 0.1338, 0.9023], ["O", 0.8891, 0.0814, 0.4788], ["Si", 0.2421, 0.5921, 0.6823], ["O", 0.2585, 0.9522, 0.6262], ["O", 0.7622, 0.4573, 0.4729], ["O", 0.1533, 0.0816, 0.6926], ["O", 0.7509, 0.147, 0.4102], ["Zr", 0.3553, 0.7568, 0.3878], ["Zr", 0.7097, 0.1035, 0.3203], ["Zr", 0.8154, 0.7598, 0.6039], ["O", 0.0485, 0.5333, 0.2943], ["O", 0.4321, 0.282, 0.8914], ["Zr", 0.8824, 0.6299, 0.7101], ["O", 0.7454, 0.5693, 0.5631], ["O", 0.7525, 0.1639, 0.6965], ["O", 0.3723, 0.6147, 0.6468], ["O", 0.6084, 0.6015, 0.4636], ["Si", 0.6711, 0.7599, 0.4812], ["Zr", 0.3089, 0.5267, 0.8132], ["O", 0.115, 0.0604, 0.8112], ["O", 0.109, 0.4478, 0.6614], ["O", 0.9993, 0.525, 0.3993], ["Zr", 0.9846, 0.3396, 0.2805], ["O", 0.5614, 0.9589, 0.2592], ["O", 0.5104, 0.0373, 0.732], ["O", 0.8206, 0.3571, 0.5901], ["Si", 0.9175, 0.3836, 0.5407], ["Si", 0.4419, 0.113, 0.7611], ["O", 0.0296, 0.7786, 0.5466], ["O", 0.5259, 0.7756, 0.3576], ["Si", 0.8339, 0.0042, 0.7925], ["O", 0.5217, 0.3505, 0.5231], ["O", 0.9393, 0.6697, 0.3327], ["O", 0.08, 0.3235, 0.4521], ["O", 0.6252, 0.7394, 0.6076], ["O", 0.8091, 0.3127, 0.3341], ["O", 0.9606, 0.6914, 0.6399], ["O", 0.162, 0.5661, 0.8317], ["O", 0.5198, 0.0757, 0.337], ["O", 0.546, 0.7718, 0.5079], ["Si", 0.0847, 0.162, 0.3447], ["Si", 0.0815, 0.3282, 0.6181], ["O", 0.6415, 0.0354, 0.5062], ["O", 0.4909, 0.4609, 0.8173], ["O", 0.7675, 0.5971, 0.7868], ["O", 0.7691, 0.9663, 0.3352], ["O", 0.1007, 0.1227, 0.4131], ["O", 0.2085, 0.3315, 0.8372], ["O", 0.905, 0.5112, 0.8436], ["O", 0.2686, 0.56, 0.3989], ["Si", 0.0956, 0.1756, 0.8405], ["O", 0.3337, 0.7621, 0.5675], ["O", 0.8929, 0.7215, 0.4272], ["O", 0.7968, 0.7915, 0.5202], ["O", 0.7432, 0.4241, 0.71], ["O", 0.3232, 0.0873, 0.3953], ["Si", 0.0253, 0.5352, 0.8016], ["Si", 0.8206, 0.6543, 0.3715], ["O", 0.1998, 0.748, 0.3513], ["Zr", 0.5602, 0.6838, 0.6899], ["O", 0.3009, 0.5944, 0.7397], ["O", 0.7039, 0.019, 0.7806], ["O", 0.8168, 0.1776, 0.2558], ["O", 0.3736, 0.0228, 0.5346], ["Zr", 0.8049, 0.3579, 0.4081], ["O", 0.8001, 0.8798, 0.8293], ["Zr", 0.1091, 0.8879, 0.7933], ["O", 0.3407, 0.1987, 0.5978], ["Si", 0.7719, 0.1216, 0.4714], ["O", 0.0399, 0.6629, 0.7644], ["O", 0.9294, 0.9321, 0.6389], ["O", 0.0233, 0.0255, 0.3116], ["O", 0.7134, 0.4911, 0.3797], ["O", 0.223, 0.3296, 0.6103], ["O", 0.4656, 0.4534, 0.7054], ["O", 0.7398, 0.6144, 0.8833], ["O", 0.0069, 0.5349, 0.5157], ["O", 0.3018, 0.4946, 0.5185], ["O", 0.3091, 0.9934, 0.7886], ["O", 0.4777, 0.4902, 0.5813], ["Si", 0.379, 0.0779, 0.5944], ["O", 0.7363, 0.6703, 0.679], ["Zr", 0.4405, 0.9045, 0.5065], ["Si", 0.6398, 0.0185, 0.7229], ["O", 0.5962, 0.3757, 0.6274], ["O", 0.5419, 0.2416, 0.7982], ["Zr", 0.6347, 0.6824, 0.8382], ["O", 0.7143, 0.8535, 0.4294], ["O", 0.9829, 0.8472, 0.7303], ["O", 0.9712, 0.1996, 0.6488], ["O", 0.2505, 0.2429, 0.3439], ["O", 0.9067, 0.0245, 0.7326], ["O", 0.4468, 0.9609, 0.4269], ["O", 0.5859, 0.6877, 0.7652], ["Zr", 0.3005, 0.271, 0.6778], ["O", 0.4255, 0.2109, 0.7164], ["O", 0.6014, 0.8801, 0.6931], ["Zr", 0.1558, 0.7693, 0.6023], ["Si", 0.684, 0.8259, 0.3665], ["Si", 0.0484, 0.6196, 0.3439], ["O", 0.0337, 0.3503, 0.5611], ["O", 0.1413, 0.1696, 0.5128], ["Zr", 0.689, 0.2739, 0.6485], ["Zr", 0.9871, 0.2576, 0.7255], ["O", 0.7356, 0.7221, 0.3486], ["O", 0.0079, 0.2445, 0.3438], ["Si", 0.5941, 0.4475, 0.575], ["Si", 0.9961, 0.9758, 0.6956], ["Si", 0.4705, 0.0934, 0.3937], ["O", 0.577, 0.242, 0.4181], ["Zr", 0.887, 0.6534, 0.4988], ["O", 0.9532, 0.1571, 0.8127], ["O", 0.1768, 0.3066, 0.7261], ["Si", 0.0479, 0.1753, 0.4676], ["H", 0.2115, 0.346, 0.2282], ["H", 0.9247, 0.982, 0.3091], ["H", 0.5958, 0.976, 0.2233], ["H", 0.4773, 0.9598, 0.2594], ["H", 0.0154, 0.0381, 0.9086], ["H", 0.4592, 0.2298, 0.8696], ["H", 0.3373, 0.2248, 0.8993], ["H", 0.4636, 0.3966, 0.8477]]}, "definitions": "The barrier for holes is the channel's valence edge less the insulator's, and that for electrons is the insulator's conduction edge less the channel's. By our own rule, the glass's valence edge passes over one filled level for every 20 anions, which in oxides usually puts it 0.2 to 0.7 eV under the highest, and with nitrogen can put it further. Its conduction edge passes over up to as many empty levels that are spread over fewer than ten atoms.", "run_times": ["r²SCAN and HSE06 on the channel in our DFT code, 2 runs (3 to 12 atoms): 24 to 45 s each on 16 vCPUs (AMD EPYC, Intel Xeon).", "melt, quench and vibrations of the glass with PET-MAD, 6 runs (108 atoms): 3,154 to 3,234 s each on 4 vCPUs (AMD EPYC).", "r²SCAN relaxation of the glass in our DFT code, 6 runs (108 atoms): 109 to 678 s each on 16 vCPUs (AMD EPYC, Intel Xeon).", "levels of the glass in our DFT code, once with HSE06 and twice with dielectric-dependent PBE0, 6 runs (108 atoms): 219 to 726 s each on 16 vCPUs (AMD EPYC, Intel Xeon).", "melt and quench of the film with PET-MAD, 16 runs (138 atoms): 2,340 to 4,537 s each on 4 vCPUs (AMD EPYC).", "relaxation of the sheet on the film with PET-MAD and D3, 16 runs (174 atoms): 453 to 1,020 s each on 4 vCPUs (AMD EPYC).", "r²SCAN+rVV10 relaxation of the stack in our DFT code, 15 runs (174 atoms): 90 to 253 s each on 16 vCPUs (AMD EPYC, Intel Xeon).", "r²SCAN+rVV10 relaxation of the stack in our DFT code, with no result as it stopped with an error, 2 runs: 234 to 244 s each on 16 vCPUs (AMD EPYC)."]}